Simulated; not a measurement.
{"formula": "Fe5Pd5Pt2", "space_group": "C2/m", "property": "Bader charges", "method": {"name": "r²SCAN, with Bader's analysis of the density", "program": "our DFT code", "known_error": "In our tests on over 100 crystals, our DFT code's and VASP's mean charges of an element differed by 0.01 e in the median, and by about 0.3 e at most, in perchlorates, where our DFT code's match a calculation with all the electrons."}, "notes": ["Sites are numbered by element in the order of the structure's list, and are given only where an element's atoms differ by 0.05 e or more.", "A Bader charge is not an oxidation state: in a salt it's usually smaller, and in an alloy it also counts how the atoms share the space.", "Our own script averages the atoms' charges, and gives any maximum of the density on a bond between two like atoms of a non-metal or metalloid to those atoms.", "Electrons between the atoms, as in an electride, count as an atom's unless the density has a maximum there.", "The values leave out spin–orbit coupling.", "The remaining notes are on the crystal's structure and ground state.", "r²SCAN puts the magnetic metals Cr, Fe and Co too low in energy beside many of their compounds, so one that has been made can seem unstable, most of all where that element is among its competing phases.", "r²SCAN can give a metal moments that are too large, or that the real one lacks, and can choose the wrong order."], "values": {"mean_charges_e": {"Fe": 0.67, "Pd": -0.35, "Pt": -0.79}, "charges_of_unlike_sites_e": {"Fe1": 0.42, "Fe2": 0.7, "Fe3": 0.75, "Pd1": -0.28, "Pd2": -0.46, "Pd3": -0.28}, "mean_basin_volumes_Å3": {"Fe": 10.7, "Pd": 15.9, "Pt": 18.4}}, "structure": {"cell": {"a": 12.401, "b": 4.4, "c": 7.26, "beta": 121.1}, "sites": [["Fe", "2a", 0, 0, 0], ["Fe", "4i", 0.0776, 0, 0.3876], ["Fe", "4i", 0.2389, 0, 0.2108], ["Pd", "2d", 0, 0.5, 0.5], ["Pd", "4i", 0.3207, 0, 0.6309], ["Pd", "4i", 0.4157, 0, 0.0701], ["Pt", "4i", 0.1581, 0, 0.7935]], "relaxed_in": "r²SCAN", "starting_structure": "a calculated one from the Alexandria database"}, "ground_state": {"method": "r²SCAN", "program": "our DFT code", "energy_above_hull_meV_per_atom": 64, "magnetic_order": "ferromagnetic"}, "run_times": {"this_property": ["Our DFT code, r²SCAN single point with Bader charges (12 atoms, 576 k-points, spin-polarised): 2.1 min on 16 vCPUs (Intel Xeon)."]}}